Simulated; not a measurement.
{"formula": "PdSi3P2", "space_group": "P1", "property": "piezoelectric response", "method": {"name": "r²SCAN, from the Berry phases and stresses of strained cells, the Born charges and the vibrations at Γ, at 0 K", "program": "dft", "known_error": "In our tests of r²SCAN on three crystals like wurtzite, d₃₃ was 2 to 20% from the measured one, and a soft crystal's coefficients, or those whose electrons' and atoms' parts largely cancel, can be much further off."}, "notes": ["The coefficients are the independent ones of one domain, in Voigt's notation, with x along a and y in the plane of a and b. e is for a held strain, and d for a free crystal. Both change sign in the inverted crystal."], "caution": "Some of these results are doubtful; see the notes after them.", "structure": {"cell": {"a": 4.85, "b": 5.545, "c": 8.098, "alpha": 91.87, "beta": 93.23, "gamma": 108.1}, "sites": [["Pd", "1a", 0, 0, 0], ["Pd", "1a", 0.1436, 0.2787, 0.4409], ["Si", "1a", 0.2051, 0.736, 0.8371], ["Si", "1a", 0.32, 0.0296, 0.2464], ["Si", "1a", 0.4994, 0.3067, 0.6749], ["Si", "1a", 0.7111, 0.6155, 0.111], ["Si", "1a", 0.8085, 0.2443, 0.1962], ["Si", "1a", 0.8124, 0.8882, 0.5132], ["P", "1a", 0.3404, 0.4058, 0.921], ["P", "1a", 0.4399, 0.6766, 0.3257], ["P", "1a", 0.6425, 0.9798, 0.7578], ["P", "1a", 0.9401, 0.5543, 0.6038]], "relaxed_in": "r²SCAN", "starting_structure": "a calculated one from the Alexandria database"}, "values": {"largest_longitudinal_e_C_per_m2": 0.68, "largest_longitudinal_d_pC_per_N": 3.7, "largest_shear_d_pC_per_N": 5.5, "size_of_hydrostatic_d_pC_per_N": 1.1, "largest_longitudinal_g_mV_m_per_N": 18.2, "largest_thickness_coupling_k2_percent": 1.0, "largest_shear_thickness_coupling_k2_percent": 0.7, "largest_clamped_film_e31f_C_per_m2": 0.34, "largest_harvesting_figure_GPa": 0.55, "e_C_per_m2": {"e11": 0.06, "e12": 0.02, "e13": 0.01, "e14": -0.05, "e15": 0.05, "e16": -0.19, "e21": 0.07, "e22": -0.62, "e23": 0.09, "e24": 0.13, "e25": -0.02, "e26": 0.13, "e31": -0.06, "e32": -0.04, "e33": 0.19, "e34": -0.27, "e35": 0.06, "e36": 0.02}, "d_pC_per_N": {"d11": 0.3, "d12": 0.1, "d13": -0.2, "d14": -1.2, "d15": 0.5, "d16": -2.2, "d21": 1.5, "d22": -3.4, "d23": 0.9, "d24": 0.6, "d25": -1.2, "d26": 2.1, "d31": -0.7, "d32": -0.8, "d33": 1.8, "d34": -4.3, "d35": -0.2, "d36": -0.6}}, "ground_state": {"method": "r²SCAN", "program": "dft", "energy_above_hull_meV_per_atom": 7, "magnetic_order": "none"}, "notes_on_the_results": {"notes": ["Those differ slightly, which adds to the error of any difference between the runs, and can by itself fail a check.", "Elastic constants, with the atoms free and no field: C₁₁ = 175, C₁₂ = 70.8, C₁₃ = 90.3, C₂₂ = 237, C₂₃ = 56.4, C₃₃ = 205, C₄₄ = 77.1, C₅₅ = 111 and C₆₆ = 97.3 GPa, among others.", "The longitudinal e is largest in size along (x, y, z) = (−0.20, 0.95, −0.22), at −0.68 C/m². Of that, −0.32 comes from the electrons with the atoms held, and −0.36 from the atoms' shifts, to which the vibration at 497 cm⁻¹ (60% Si and 40% P, by kinetic energy) gives −0.33.", "A plate's most nearly longitudinal thickness vibration has a coupling k² of up to 1.0%, with the plate's normal along (x, y, z) = (−0.27, 0.94, −0.22). Along it, the static permittivity with the cell held is 22.6, and the stiffness against stretching is 235 GPa. A shear thickness vibration's k² is up to 0.7%, with the normal along (x, y, z) = (−0.36, 0.75, 0.55). Its motion is along (x, y, z) = (−0.07, −0.67, 0.74), with an e of 0.35 C/m² in size and a stiffness at zero field of 78.7 GPa. The static permittivity along that normal is 24.1.", "In a film that its substrate holds in the plane, the transverse coefficient e₃₁,f, which is the charge on its faces for a stretch in the plane, is up to 0.34 C/m² in size, with the film's normal along (x, y, z) = (0.07, 0.96, 0.27). With that normal, e₃₁,f is +0.34 C/m² for a stretch along (x, y, z) = (0.70, 0.14, −0.69), against +0.07 for one across that. Of the +0.34, −0.11 comes from the electrons with the atoms held, and +0.45 from the atoms' shifts. The harvesting figure e₃₁,f²/ε is up to 0.55 GPa, with the normal along (x, y, z) = (0.07, 0.97, 0.21), where e₃₁,f is 0.33 C/m² in size and the film's relative permittivity is 23.1.", "In size, the largest longitudinal d is 3.7 pC/N, along (x, y, z) = (−0.25, 0.96, −0.14). The largest voltage coefficient g of a plate with electrodes on its faces, which is d over the free crystal's permittivity, both along its normal, is 18.2 mV m/N, along (x, y, z) = (−0.24, 0.95, −0.22). The largest shear coefficient of any cut is 5.5 pC/N in size, with the field along (x, y, z) = (0.00, 0.45, 0.89), and the shear in a plane that contains the field. The hydrostatic coefficient, which is the polarisation that an equal pressure on all sides gives, is 1.1 pC/N in size.", "A run warned that its k-mesh is coarse for the Berry phase, since the states at two neighbouring points overlap by only 0.76. So e and the figures that follow from it may be off, by an amount that we haven't tested.", "The remaining notes are on the crystal's structure and ground state.", "In r²SCAN, a gap as narrow as this crystal's is often half the real one, or less."]}, "run_times": {"this_property": ["r²SCAN DFPT Γ-point phonons, permittivity and Born charges with their ground state (12 atoms, 192 k-points, further k-points of its own for the field's response): 3.1 min on 16 vCPUs (AMD EPYC).", "r²SCAN single point with Berry-phase polarisation, 9 runs (12 atoms, 480 k-points): 16 to 35 s each on 16 vCPUs, summing to 3.5 min.", "r²SCAN single point with Berry-phase polarisation, 4 runs (12 atoms, 480 k-points): 33 to 67 s each on 16 vCPUs (AMD EPYC), summing to 2.9 min.", "Together these used 2.5 vCPU-hours."]}}